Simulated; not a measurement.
{"formula": "Sc2FeNiC", "space_group": "P4/mmm", "property": "electric field gradients and quadrupole couplings", "method": {"name": "r²SCAN", "program": "our DFT code", "known_error": "In our tests on 74 crystals, none a known magnet or with a U, 83 quadrupole couplings lay typically 10% from the measured ones, but small ones can be far off, and in four salts with nearly degenerate d orbitals Fe's Mössbauer splittings were mostly 1.6 to 3 times too large."}, "notes": ["The gradients are for atoms at rest. Vzz is the tensor's principal value of largest size. A coupling is the size of eQVzz/h, for the isotope's tabulated quadrupole moment Q (Stone, IAEA, INDC(NDS)-0833, 2021).", "The gradient at Ni is less sure than the known error says. In our repeats of gradients over 0.3 × 10²¹ V/m² that passed our other checks, our DFT code's and VASP's sizes differed by over a quarter at 17 of 48 sites of Ni and 12 of 44 of Ir, against 4% of all others.", "The gradients are those of the magnetic state, whose order, uneven filling of the orbitals or slight distortion can give a site a gradient or an asymmetry that the structure's symmetry forbids. Where it makes a site's atoms differ, the largest is given. An NQR line leaves out the hyperfine field of that order, which would split it.", "The remaining notes are on the crystal's structure and ground state.", "r²SCAN puts the magnetic metals Cr, Fe and Co too low in energy beside many of their compounds, so one that has been made can seem unstable, most of all where that element is among its competing phases.", "r²SCAN can give a metal moments that are too large, or that the real one lacks, and can choose the wrong order."], "caution": "Some of these results are doubtful; see the notes after them.", "values": {"sites": {"Sc": {"Vzz_1e21_V_per_m2": -8.15, "asymmetry": 0.24, "Vzz_axis": "at right angles to c (towards a neighbouring C)", "isotope": "45Sc", "quadrupole_coupling_size_MHz": 43.4, "highest_NQR_line_MHz": 9.24}, "Fe": {"Vzz_1e21_V_per_m2": -11.7, "asymmetry": 0.0}, "Ni": {"Vzz_1e21_V_per_m2": 2.22, "asymmetry": 0.0, "isotope": "61Ni", "quadrupole_coupling_size_MHz": 8.7, "highest_NQR_line_MHz": 4.35}, "C": {"Vzz_1e21_V_per_m2": -2.12, "asymmetry": 0.0}}}, "structure": {"cell": {"a": 4.511, "c": 3.604}, "sites": [["Sc", "2e", 0, 0.5, 0.5], ["Fe", "1a", 0, 0, 0], ["Ni", "1c", 0.5, 0.5, 0], ["C", "1b", 0, 0, 0.5]], "relaxed_in": "r²SCAN", "starting_structure": "a calculated one from the Alexandria database"}, "ground_state": {"method": "r²SCAN", "program": "our DFT code", "energy_above_hull_meV_per_atom": 153, "magnetic_order": "antiferromagnetic"}, "notes_on_the_results": {"notes": ["At Fe, Ni and C, a coarser mesh of k-points may change the gradient by up to a quarter, or by 0.04 × 10²¹ V/m² where it is small."]}, "run_times": {"this_property": ["Our DFT code, r²SCAN single point with electric field gradients, 2 runs (10 atoms, spin-polarised): 19 s (1,176 k-points) and 1.7 min (2,592 k-points) on 16 vCPUs."]}}